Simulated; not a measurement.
{"formula": "Ba3In2P4", "space_group": "Pnnm", "property": "refractive index and optical absorption", "method": {"name": "r²SCAN+rVV10 by independent particles, moved to HSE06's gap, without excitons, local fields, phonons or spin–orbit coupling", "program": "dft", "known_error": "In our tests on 54 crystals with direct gaps over 1.2 eV, it missed the refractive index measured below the gap by 3% on average, while Abbe numbers were about a quarter too high, and absorption near the edge was often only half the measured."}, "notes": ["The onsets share the error of HSE06's gap. In our tests on 150 semiconductors to which it gave 1 to 4 eV, HSE06 missed the measured gap by 0.3 eV on average, and was up to about 1 eV too narrow in ionic ones."], "caution": "Some of these results are doubtful; see the notes after them.", "values": {"refractive_index_at_long_wavelengths": 2.95, "electronic_permittivity": 8.71, "refractive_index_at_589_nm": 3.4, "refractive_index_at_589_nm_by_polarisation": {"along a": 3.14, "along b": 3.39, "along c": 3.65}, "birefringence_at_long_wavelengths": 0.148, "birefringence_at_589_nm": 0.505, "abbe_number": null, "onset_of_direct_absorption_at_1_per_μm_eV": 1.45, "onset_above_band_gap_eV": 0.29, "onset_of_direct_absorption_at_10_per_μm_eV": 2.34, "direct_absorption_at_589_nm_per_μm": 6.8, "efficiency_of_an_ideal_solar_cell_0.5_μm_thick_by_direct_absorption_percent": 27.4}, "structure": {"cell": {"a": 7.395, "b": 16.759, "c": 4.386}, "sites": [["Ba", "2a", 0, 0, 0], ["Ba", "4g", 0.3101, 0.2028, 0], ["In", "4g", 0.1268, 0.4179, 0], ["P", "4g", 0.2221, 0.5664, 0], ["P", "4g", 0.2604, 0.8399, 0]], "relaxed_in": "r²SCAN+rVV10", "starting_structure": "a guess, made by putting other elements into another crystal's structure, and relaxing or resizing it with learned potentials"}, "ground_state": {"method": "r²SCAN+rVV10", "program": "dft", "energy_above_hull_meV_per_atom": 11, "magnetic_order": "none"}, "notes_on_the_results": {"notes": ["Every transition is moved up by 0.36 eV, which makes the least direct gap 1.16 eV, as in HSE06. That is also its band gap.", "The transition across r²SCAN+rVV10's least direct gap, at Γ, is weak: its Kane energy 2|p|²/m is 0.85 eV, as a mean over polarisations (0.00 along a, 0.00 along b and 2.6 along c). The first transition at that point whose mean Kane energy is 1 eV or more lies 0.33 eV higher.", "Some polarisation reaches 1 per μm at 1.20 eV, and at 1.50 eV all of them do, a spread of 0.31 eV. By axis, it is first reached at 1.50 eV along a, 1.50 eV along b and 1.20 eV along c.", "Up to 8 eV, the mean ε₂, smoothed by 0.1 eV, has a peak of 14 at 3.7 eV.", "Light of 589 nm lies above the direct gap, so the index there is the real part of a complex one, which we haven't tested and which can change fast with the wavelength. The mean index rises by 0.2518 from 656 to 486 nm, for an Abbe number of 9.5, which doesn't count, since the crystal absorbs at or near those wavelengths.", "Sunlight (AM1.5G) offers 42.1 mA/cm² above the band gap of 1.16 eV, of which a film 500 nm thick on a mirror, with no reflection at its front, absorbs 34.7. With only the radiative loss of a perfect absorber with that gap, a film's efficiency would be 27.4%.", "The remaining notes are on the crystal's structure and ground state.", "The crystal lies 11 meV per atom above another structure of this formula, one from the Materials Project in space group C2/c.", "At its size, the gap in r²SCAN+rVV10 is typically 20 to 40% too narrow, by our tests, and can be under half the real one."]}, "run_times": {"this_property": ["HSE06 single point with band energies (18 atoms, 30 k-points, bands at 5 k-points): 27 s on 32 vCPUs (AMD EPYC).", "r²SCAN+rVV10 single point with independent-particle optics (18 atoms, 64 k-points, 201 bands, k·p interpolation between the k-points): 43 s on 16 vCPUs (AMD EPYC).", "r²SCAN+rVV10 single point with independent-particle optics (18 atoms, 64 k-points, 1 k-point for the optics, 59 empty bands): 23 s on 16 vCPUs (AMD EPYC).", "Together these used 32 vCPU-minutes."]}}